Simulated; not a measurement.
{"formula": "HfO2", "space_group": "P2_1/c", "property": "point defect", "of": {"defect": "S on O's site", "site": ["O", "4e", 0.4302, 0.1667, 0.6556]}, "method": {"name": "r²SCAN supercell at one k-point, searched from several starting structures in PBEsol, corrected for its size, and set against HSE06's band edges, with the energies of the states that are stable or nearly so from a larger supercell of 144 atoms", "program": "VASP 6.6.1, with our DFT code for the band edges and the permittivity, and pydefect 0.10.1 for the correction", "known_error": "This sort of defect wasn't checked systematically, but donors' levels deeper than 0.1 eV were 0.4 eV from measured ones on average, and anion vacancies' 0.6 eV; formation energies were 0.5 eV off for Schottky and Frenkel pairs, nearly all in halides, and a like calculation of neutral oxygen vacancies was 0.8 eV off; those tests had no larger supercell."}, "notes": ["The remaining notes are on the crystal's structure and ground state.", "The gap in r²SCAN is typically 20 to 30% too narrow, by our tests."], "caution": "Some of these results are doubtful; see the notes after them.", "values": {"host_band_gap_eV": 5.69, "stable_charges": [4, 2, 0, -2], "further_charges_may_be_stable": true, "transition_levels": [{"charges": "+4/+2", "above_valence_band_eV": 1.38, "below_conduction_band_eV": 4.31}, {"charges": "+2/0", "above_valence_band_eV": 1.91, "below_conduction_band_eV": 3.78}, {"charges": "0/-2", "above_valence_band_eV": 5.49, "below_conduction_band_eV": 0.2}], "formation_energy_with_fermi_level_at_valence_band_top_eV": {"+4": -4.4, "+3": -2.6, "+2": -1.65, "+1": 0.62, "0": 2.17, "-1": 7.83, "-2": 13.16}, "formation_energy_with_fermi_level_in_mid_gap_eV": 2.17, "growth_for_these_energies": {"favours_the_defect": "most", "chemical_potentials_from_elements_at_0_K_eV": {"S": 0.0, "O": -2.98}, "in_equilibrium_with": ["solid HfOS from the Materials Project"]}, "capture_of_a_carrier": {"charge_before": 2, "captures": "electron", "zero_phonon_line_eV": 3.42, "relaxation_energy_eV": 2.19, "mean_phonon_energy_meV": 50, "huang_rhys_factor": 44.1, "classical_barrier_to_nonradiative_capture_eV": 0.17, "emission_peak_if_radiative_eV": 1.23, "emission_width_at_300_K_eV": 0.9}}, "structure": {"cell": {"a": 5.115, "b": 5.181, "c": 5.296, "beta": 99.48}, "sites": [["Hf", "4e", 0.2238, 0.0419, 0.2918], ["O", "4e", 0.0519, 0.7424, 0.5216], ["O", "4e", 0.4302, 0.1667, 0.6556]], "relaxed_in": "r²SCAN", "starting_structure": "a measured one from the Crystallography Open Database"}, "ground_state": {"method": "r²SCAN", "program": "our DFT code", "energy_above_hull_meV_per_atom": 0, "magnetic_order": "none"}, "notes_on_the_results": {"notes": ["Charges from +4 to −2 were calculated, in a supercell of 72 atoms whose images lie 9.5 Å apart. There, at one mean-value k-point, away from Γ, VASP relaxed 94 defect structures with PBEsol, and then, with r²SCAN, the best at each charge that the defect held. A relaxation stops, often at its first step in the second functional, once it is predicted to gain under 4 meV more in the first or 8 meV in the second, and that gain is counted. One that runs out of steps may have up to 50 meV left. The size correction (after Kumagai and Oba) uses a static permittivity of 15 to 20 by axis. Each of two sites of O had its own search through the charges. The numbers here are for the site O2, on which the defect costs least in r²SCAN, to within 0.1 eV, in mid-gap.", "Aligned by the mean electrostatic potential, HSE06's valence-band top lies 0.69 eV below r²SCAN's, and its conduction-band bottom 0.45 eV above r²SCAN's, whose gap is 4.55 eV with the supercell's settings. These values leave out spin–orbit coupling, which hardly changes the ground state's gap. Unless it is said below, a deep level stays put while those edges move, so its depth changes by that edge's shift.", "With r²SCAN, VASP also relaxed the states that are stable or nearly so in a larger supercell, of 144 atoms whose images lie 12.4 Å apart, and corrected them likewise. That changed their energies by +0.09 eV at +4, +0.05 eV at +3, +0.07 eV at +2, +0.03 eV at +1, −0.01 eV at 0, +0.03 eV at −1 and +0.03 eV at −2. The results include those changes, while the structures, the relaxation that follows a capture and any other state's energy are the first cell's. Counting from the valence-band top, the first cell alone gave (+4/+2) at 1.38 eV; (+2/0) at 1.95 eV; (0/−2) at 5.47 eV.", "The level (+4/+2) takes more than one electron at once (negative U), and there the charge +3 lies 0.43 eV higher. The level (+2/0) takes more than one electron at once (negative U), and there the charge +1 lies 0.36 eV higher. The level (0/−2) takes more than one electron at once (negative U), and there the charge −1 lies 0.16 eV higher.", "At a charge of 0, it has 3 Hf at 2.37 to 2.55 Å and 5 O at 2.67 to 2.83 Å, where O had 3 Hf at 2.04 to 2.14 Å and 5 O at 2.53 to 2.94 Å, and lies 0.7 Å off the site. At a charge of +2, it has 1 O at 1.72 Å, where O had 3 Hf at 2.04 to 2.14 Å, and lies 1.4 Å off the site. At a charge of −2, it has 4 Hf at 2.35 to 2.67 Å and 4 O at 2.55 to 2.81 Å, where O had 3 Hf at 2.04 to 2.14 Å and 2 O at 2.83 to 2.93 Å, and lies 1.1 Å off the site. At a charge of +4, it has 3 O at 1.65 to 1.89 Å, where O had 3 Hf at 2.04 to 2.14 Å, and lies 1.9 Å off the site.", "At a charge of +2 the defect can capture an electron from the conduction-band bottom, which frees 3.42 eV. The atoms then move, by 4.4 amu^½ Å in mass-weighted distance, and give 2.19 eV to phonons, so the emission peaks at 1.23 eV. Of that relaxation, 0.32 eV is the correction for the cell's size, mostly for the ions' polarisation beyond it. The motion and its forces are only those within the cell. By the forces that set off that motion, the phonons' mean energy is 50 meV, and so the Huang–Rhys factor is 44. That makes the band 0.78 eV wide at half its height in the cold, and 0.90 eV at 300 K. The two states' parabolas cross 0.17 eV up, which is the classical barrier to capture without light. Any error in HSE06's gap passes into these energies. This capture is at the level (+2/+1), 2.27 eV above the valence-band top and 3.42 eV below the conduction-band bottom. That isn't among the levels above, since the state at a charge of +1 misses being stable by 0.36 eV where it comes nearest. In that state, with one unpaired electron and 70% of the atoms' spin on one S and one O, it has 7 O at 2.42 to 2.93 Å and 4 Hf at 2.43 to 2.89 Å, where O had 3 Hf at 2.04 to 2.14 Å and 3 O at 2.53 to 2.94 Å, and lies 1.0 Å off the site. Stiff modes rule the phonons' mean energy, so the Huang–Rhys factor is a lower bound. In our tests in GaN, this method's emission peaks were 0.15 to 0.9 eV too low.", "That near the conduction-band bottom, and at so high a charge, (0/−2) may not lie in the gap at all, given the error of the correction for the cell's size.", "The levels on the other site are only for information, and are from r²SCAN's energies in the first supercell, counted from HSE06's valence-band top. On O1 it costs 0.25 eV more in mid-gap, and has (+4/0) at 1.78 eV; (0/−1) at 5.34 eV.", "O₂ is taken as no richer than at 1000 K and 1 bar, and all else is at 0 K. With the Fermi level less than 1.10 eV above the valence-band top its energy is below zero, so it would form until it had pushed the Fermi level back.", "The size correction reaches 2.3 eV in the first supercell, so the energy at a charge of +4 is less sure. The level (0/−2) lies inside r²SCAN's own conduction band, and would leave the gap if it moved with that edge to HSE06's. No charge more positive than +4 was calculated, though it may reach one, so a level may be missing, and the formation energy too high. An electron that might trap itself beside it wasn't sought. Only the nearest neighbours are listed, so longer bonds may be left out. An element's sites are numbered in the order in which the structure lists them. HSE06 often makes so wide a gap too narrow, by a few tenths of an eV or, in the widest, by over 2 eV, so levels may lie further from one edge or both than is given, and one just inside the true gap may be missed. The edges' error also passes into the formation energies of charged states, and of those with a shallow or localised carrier."]}, "run_times": {"this_property": ["Our DFT code, r²SCAN single point (12 atoms, 72 k-points): 15 s on 4 vCPUs (Intel Xeon).", "Our DFT code, HSE06 single point with band energies (12 atoms, 40 k-points, bands at 5 k-points): 63 s on 16 vCPUs (Intel Xeon).", "Our DFT code, r²SCAN single point with band energies (12 atoms, 126 k-points, bands at 4 k-points): 15 s on 4 vCPUs (Intel Xeon).", "Our DFT code, r²SCAN DFPT Γ-point phonons, permittivity and Born charges with their ground state (12 atoms, 72 k-points, further k-points of its own for the field's response): 29 s on 16 vCPUs (Intel Xeon).", "pydefect, finite-size charge corrections, 117 runs: 2 to 7 s each on 4 vCPUs, summing to 4.9 min.", "Its runs, timed or not, include those on the perfect crystal, and any on an element, but not those behind its hull of competing phases."]}}